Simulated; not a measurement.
{"formula": "K2CdZn2Te4", "space_group": "C2/m", "property": "relaxed structure and formation energy", "method": {"name": "r²SCAN+rVV10", "program": "dft"}, "notes": ["A learned potential took the relaxation's first steps, and DFT finished it. No distortion of lower symmetry was looked for, except any that an order of spins or orbitals brings, so the crystal may be unstable against one.", "The values with spin–orbit coupling rest on a further run, with no atom moved. All the others leave it out.", "The hull is built from a list of measured and predicted phases of these elements, in the same method. Most of those were relaxed by a learned potential and then loosely by DFT, which in a few left the potential's cell as it was.", "A label such as Te1 counts that element's sites, in the structure's order.", "The formation energy is relative to bcc K, hcp Cd, hcp Zn and trigonal Te.", "Our list of phases has no other structure of this formula, so none was compared.", "The gap in r²SCAN+rVV10 is typically 20 to 30% too narrow, by our tests."], "values": {"formation_energy_eV_per_atom": -0.776, "energy_above_hull_meV_per_atom": 31, "cohesive_energy_eV_per_atom": 2.62, "band_gap_eV": 1.26, "gap_is_direct": true, "least_direct_gap_eV": 1.26, "density_g_per_cm3": 4.95, "volume_Å3_per_atom": 30.98, "magnetic_order": "none", "formation_energy_with_spin_orbit_eV_per_atom": -0.769, "band_gap_with_spin_orbit_eV": 1.26, "least_direct_gap_with_spin_orbit_eV": 1.26, "dimensions_of_bonding": 3, "is_polar": false, "nearest_neighbours_Å": {"Zn–Te": 2.61, "Cd–Te": 2.96, "K–Te": 3.59}, "neighbours": {"K": "7 Te (2 at 3.59, 2 at 3.60 and 3 at 3.64 Å)", "Cd": "6 Te (4 at 2.96 and 2 at 3.39 Å) [CdTe₆ octahedron, uneven bonds]", "Zn": "4 Te (1 at 2.61, 2 at 2.69 and 1 at 2.76 Å) and 2 Zn at 3.28 Å [ZnTe₄ tetrahedron, angles 106 to 114°]", "Te1": "3 Zn (2 at 2.69 and 1 at 2.76 Å), 1 Cd at 3.39 Å and 3 K (2 at 3.60 and 1 at 3.64 Å)", "Te2": "1 Zn at 2.61 Å, 2 Cd at 2.96 Å and 4 K (2 at 3.59 and 2 at 3.64 Å)"}, "shortest_distances_of_other_pairs_Å": {"Cd–Zn": 3.68}, "lowest_mixture_of_other_formulas": [{"formula": "K2ZnTe2", "space_group": "Ibam", "share_of_atoms": 0.37, "formation_energy_eV_per_atom": -1.029, "structure_is_from": "the Materials Project"}, {"formula": "K2Cd3Te4", "space_group": "Pnma", "share_of_atoms": 0.333, "formation_energy_eV_per_atom": -0.804, "structure_is_from": "the Materials Project"}, {"formula": "ZnTe", "space_group": "F-43m", "share_of_atoms": 0.296, "formation_energy_eV_per_atom": -0.534, "structure_is_from": "the Materials Project"}], "energy_above_that_mixture_meV_per_atom": 31}, "structure": {"cell": {"a": 16.901, "b": 4.277, "c": 8.184, "beta": 109.52}, "sites": [["K", "4i", 0.1246, 0, 0.5435], ["Cd", "2a", 0, 0, 0], ["Zn", "4i", 0.3261, 0, 0.0183], ["Te", "4i", 0.2114, 0, 0.1922], ["Te", "4i", 0.48, 0, 0.2323]], "relaxed_in": "r²SCAN+rVV10", "before_relaxation": {"source": "a calculated one from the Alexandria database", "space_group": "C2/m", "cell": {"a": 17.368, "b": 4.34, "c": 8.299, "beta": 109.41}, "sites": [["K", "4i", 0.1248, 0, 0.5423], ["Cd", "2a", 0, 0, 0], ["Zn", "4i", 0.3262, 0, 0.0177], ["Te", "4i", 0.2126, 0, 0.1904], ["Te", "4i", 0.4787, 0, 0.2292]]}}, "notes_on_the_results": {"notes": ["Through its 6 Te, Cd shares edges with 2 Cd and 4 Zn, and corners with 2 Zn. Through its 4 Te, Zn shares edges with 2 Cd and 2 Zn, and corners with 1 Cd and 2 Zn (Zn–Te–Zn 106°). That count leaves out K.", "No moments survive from a start with parallel spins.", "The band gap is direct, at the zone-boundary point k = (0.5, 0.5, 0). The conduction bands are as low at a point near k = (0.62, 0, −0.34), to within 0.01 eV. Here k is in the reciprocal axes of the conventional cell."], "on_the_method": {"known_error": "On compounds with a large volume per atom in our tests, it missed measured formation enthalpies by 0.06 eV per atom and volumes by 1.7% on average. Its competing phases and elements may have used any of our builds. Put on one zero, their energies agreed within 0.13 meV per atom in nine of ten, but about one magnetic run in fifty ended in another state."}}, "run_times": {"relaxation_and_ground_state": ["The learned potential PET-MAD, first guess at the structure, which DFT may not use (9 atoms): 12 s on 4 vCPUs (Intel Xeon).", "r²SCAN+rVV10 single point, 2 runs (9 atoms): 11 s (24 k-points) and 18 s (36 k-points, spin-polarised) on 4 vCPUs (Intel Xeon).", "r²SCAN+rVV10 single point (9 atoms, 160 k-points): 11 s on 16 vCPUs (Intel Xeon).", "r²SCAN+rVV10 relaxation (9 atoms, 36 k-points, 6 steps): 5 s on 16 vCPUs (AMD EPYC).", "r²SCAN+rVV10 single point with band energies (9 atoms, 36 k-points, bands at 86 k-points): 11 s on 16 vCPUs (Intel Xeon).", "r²SCAN+rVV10 single point with band energies, 2 runs (9 atoms, 36 k-points): 21 s (bands at 26 k-points) and 27 s (bands at 41 k-points) on 4 vCPUs (Intel Xeon).", "r²SCAN+rVV10+SOC single point with band energies (9 atoms, 24 k-points, bands at 12 k-points): 12 s on 16 vCPUs (Intel Xeon).", "Together these used 16 vCPU-minutes."]}}